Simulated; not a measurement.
{"formula": "RbMgCd3Sb3", "space_group": "Pmm2", "property": "relaxed structure and formation energy", "method": {"name": "r²SCAN+rVV10", "program": "dft"}, "notes": ["A learned potential took the relaxation's first steps, and DFT finished it. No distortion of lower symmetry was looked for, except any that an order of spins or orbitals brings, so the crystal may be unstable against one.", "The values with spin–orbit coupling rest on a further run, with no atom moved. All the others leave it out.", "The hull is built from a list of measured and predicted phases of these elements, in the same method. Most of those were relaxed by a learned potential and then loosely by DFT, which in a few left the potential's cell as it was.", "A label such as Cd1 counts that element's sites, in the structure's order.", "The formation energy is relative to bcc Rb, hcp Mg, hcp Cd and rhombohedral Sb.", "Our list of phases has no other structure of this formula, so none was compared.", "Its two gaps alone don't show whether spin–orbit coupling has inverted the bands.", "With spin–orbit coupling a gap in r²SCAN+rVV10 is usually too narrow, unless the bands are inverted, so it needn't be nearer the real one than the gap without."], "caution": "Some of these results are doubtful; see the notes after them.", "values": {"formation_energy_eV_per_atom": -0.341, "energy_above_hull_meV_per_atom": 5, "cohesive_energy_eV_per_atom": 2.22, "band_gap_eV": 0.26, "gap_is_direct": true, "least_direct_gap_eV": 0.26, "density_g_per_cm3": 5.48, "volume_Å3_per_atom": 30.75, "magnetic_order": "none", "formation_energy_with_spin_orbit_eV_per_atom": -0.34, "band_gap_with_spin_orbit_eV": 0.1, "least_direct_gap_with_spin_orbit_eV": 0.1, "dimensions_of_bonding": 3, "is_polar": true, "nearest_neighbours_Å": {"Cd–Sb": 2.84, "Mg–Sb": 2.85, "Rb–Sb": 3.92}, "neighbours": {"Rb": "8 Sb (4 at 3.92 and 4 at 3.93 Å), 6 Cd (2 at 4.41, 2 at 4.43 and 2 at 4.44 Å), 2 Mg at 4.41 Å and 4 Rb (2 at 4.67 and 2 at 4.68 Å)", "Mg": "4 Sb (2 at 2.85 and 2 at 2.96 Å) and 5 Cd (4 at 3.31 and 1 at 3.73 Å)", "Cd1": "4 Sb (2 at 2.84 and 2 at 2.98 Å) and 4 Mg at 3.31 Å", "Cd2": "4 Sb (2 at 2.86 and 2 at 3.03 Å) and 4 Cd at 3.31 Å", "Cd3": "4 Sb (2 at 2.88 and 2 at 3.01 Å), 4 Cd at 3.31 Å and 1 Mg at 3.73 Å", "Sb1": "2 Mg at 2.96 Å and 6 Cd (2 at 2.98, 2 at 3.01 and 2 at 3.03 Å)", "Sb2": "2 Cd at 2.84 Å, 2 Mg at 2.85 Å and 4 Rb at 3.93 Å", "Sb3": "4 Cd (2 at 2.86 and 2 at 2.88 Å) and 4 Rb at 3.92 Å"}, "lowest_mixture_of_other_formulas": [{"formula": "RbCd4Sb3", "space_group": "Cmcm", "share_of_atoms": 0.5, "formation_energy_eV_per_atom": -0.254, "structure_is_from": "our own calculations"}, {"formula": "RbMg2Cd2Sb3", "space_group": "Pmmm", "share_of_atoms": 0.5, "formation_energy_eV_per_atom": -0.437, "structure_is_from": "OQMD"}], "energy_above_that_mixture_meV_per_atom": 5}, "structure": {"cell": {"a": 4.67, "b": 4.684, "c": 11.249}, "sites": [["Rb", "1a", 0, 0, 0], ["Mg", "1c", 0.5, 0, 0.3329], ["Cd", "1b", 0, 0.5, 0.3318], ["Cd", "1b", 0, 0.5, 0.6656], ["Cd", "1c", 0.5, 0, 0.6641], ["Sb", "1a", 0, 0, 0.4951], ["Sb", "1d", 0.5, 0.5, 0.1881], ["Sb", "1d", 0.5, 0.5, 0.8125]], "relaxed_in": "r²SCAN+rVV10", "before_relaxation": {"source": "a calculated one from the Open Quantum Materials Database", "space_group": "Pmm2", "cell": {"a": 4.728, "b": 4.741, "c": 11.322}, "sites": [["Rb", "1a", 0, 0, 0], ["Mg", "1c", 0.5, 0, 0.3333], ["Cd", "1b", 0, 0.5, 0.3326], ["Cd", "1b", 0, 0.5, 0.6671], ["Cd", "1c", 0.5, 0, 0.666], ["Sb", "1a", 0, 0, 0.496], ["Sb", "1d", 0.5, 0.5, 0.1876], ["Sb", "1d", 0.5, 0.5, 0.8153]]}}, "notes_on_the_results": {"notes": ["With a gap as narrow as this crystal's, r²SCAN+rVV10 can put the wrong valley lowest, as it does in Ge.", "No moments survive from a start with parallel spins.", "The band gap is direct, at Γ.", "In r²SCAN+rVV10, a gap as narrow as this crystal's is often half the real one, or less."], "on_the_method": {"known_error": "On compounds with a large volume per atom in our tests, it missed measured formation enthalpies by 0.06 eV per atom and volumes by 1.7% on average. Its competing phases and elements may have used any of our builds. Put on one zero, their energies agreed within 0.13 meV per atom in nine of ten, but about one magnetic run in fifty ended in another state."}}, "run_times": {"relaxation_and_ground_state": ["The learned potential PET-MAD, first guess at the structure, which DFT may not use (8 atoms): 8 s on 4 vCPUs (AMD EPYC).", "r²SCAN+rVV10 single point, 6 runs (8 atoms): from 5 s (60 k-points, light settings) to 13 s (36 k-points, spin-polarised) on 4 vCPUs (AMD EPYC), summing to 53 s.", "r²SCAN+rVV10 relaxation (8 atoms, 72 k-points, 5 steps): 13 s on 4 vCPUs (AMD EPYC).", "r²SCAN+rVV10 single point with band energies (8 atoms, 100 k-points, bands at 118 k-points): 16 s on 16 vCPUs (Intel Xeon).", "r²SCAN+rVV10 single point with band energies, 2 runs (8 atoms, 100 k-points): 8 s (bands at 4 k-points) and 10 s (bands at 22 k-points) on 4 vCPUs (AMD EPYC).", "r²SCAN+rVV10+SOC single point with band energies, 2 runs (8 atoms, 60 k-points): 11 s (bands at 12 k-points) and 59 s (with a search for the band edges over many further k-points) on 16 vCPUs (Intel Xeon).", "Together these used 29 vCPU-minutes."]}}